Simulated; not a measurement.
{"formula": "ZrOF2", "space_group": "Pnna", "property": "spin–orbit splittings at the band edges", "method": {"name": "r²SCAN with spin–orbit coupling", "program": "dft", "known_error": "In our tests on 11 semiconductors with no atom heavier than tellurium, r²SCAN's split-off energies were typically 5% under the measured ones (in Carrier and Wei, arXiv:cond-mat/0403409), while its gaps are usually too narrow, and its spin splittings have had only one test against measurement (Sakano et al., arXiv:1205.3005)."}, "notes": ["The bands, and so the gap, were made self-consistent with spin–orbit coupling, with no atom moved.", "The crystal has an inversion, which with time reversal keeps every level twofold, so no band's spins are split.", "The remaining notes are on the crystal's structure and ground state.", "The gap of a halide in r²SCAN is typically 25 to 35% too narrow, by our tests."], "values": {"r²SCAN_gap_without_the_coupling_eV": 5.23, "r²SCAN_gap_with_the_coupling_eV": 5.23, "valence_top_at": "Γ", "conduction_bottom_at": "Γ", "valence_spin_splitting_meV": 0, "valence_spin_splitting_coefficient_α_eV_Å": 0, "conduction_spin_splitting_meV": 0, "conduction_spin_splitting_coefficient_α_eV_Å": 0}, "structure": {"cell": {"a": 5.49, "b": 5.653, "c": 9.247}, "sites": [["Zr", "4c", 0.25, 0, 0.1181], ["O", "4d", 0.1539, 0.25, 0.25], ["F", "8e", 0.0732, 0.173, 0.9324]], "relaxed_in": "r²SCAN", "starting_structure": "a calculated one from the Alexandria database"}, "ground_state": {"method": "r²SCAN", "program": "dft", "energy_above_hull_meV_per_atom": 123, "magnetic_order": "none"}, "notes_on_the_results": {"notes": ["Without the coupling, neither edge is a threefold level that lies clear of the other bands, so no split-off energy is given.", "The remaining notes are on the crystal's structure and ground state.", "Another structure of this formula, one from OQMD in space group Pca2_1, lies 78 meV per atom below the crystal."]}, "run_times": {"this_property": ["r²SCAN+SOC single point with band energies (16 atoms, 36 k-points, with a search for the band edges over many further k-points): 12 s on 16 vCPUs (AMD EPYC)."]}}